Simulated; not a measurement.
{"formula": "Ta2B", "space_group": "I4/mcm", "property": "core-level binding energy in X-ray photoemission", "of": {"line": "B 1s"}, "method": {"name": "HSE06 without the valence electrons' spin–orbit coupling, with a core electron lifted to the Fermi level on one atom in a supercell of 48 atoms, and the valence electrons relaxed (ΔSCF)", "program": "dft", "known_error": "In our tests without moments, this calculation in HSE06 missed 25 measured lines of B to Ti by 0.45 eV on average, mostly on the low side."}, "notes": ["The energies are the calculation's own, with no measured line to set their scale. In the supercell, the DFT code's search for a lower state of the electrons was off. Satellites, vibrations and surfaces are left out."], "values": {"binding_energy_from_the_fermi_level_eV": 187.39, "counted_from": "the Fermi level"}, "structure": {"cell": {"a": 5.787, "c": 4.865}, "sites": [["Ta", "8h", 0.1667, 0.6667, 0], ["B", "4a", 0, 0, 0.25]], "relaxed_in": "r²SCAN", "starting_structure": "a measured one from the Crystallography Open Database"}, "ground_state": {"method": "r²SCAN", "program": "dft", "energy_above_hull_meV_per_atom": 33, "magnetic_order": "none"}, "notes_on_the_results": {"notes": ["The same calculation in plain r²SCAN gives 187.68 eV. Part of that difference is the core's own, and alike in all of the element's crystals."]}, "run_times": {"this_property": ["HSE06 single point (6 atoms, 256 k-points): 14 s on 16 vCPUs (AMD EPYC).", "HSE06 ΔSCF core-level binding energy from a ground state and a spin-polarised core-hole run (48 atoms, 32 k-points): 7.1 min on 32 vCPUs (AMD EPYC).", "r²SCAN single point (6 atoms, 256 k-points): 4 s on 4 vCPUs (Intel Xeon).", "r²SCAN ΔSCF core-level binding energy from a ground state and a spin-polarised core-hole run (48 atoms, 32 k-points): 41 s on 16 vCPUs (AMD EPYC).", "Together these used 4.0 vCPU-hours."]}}